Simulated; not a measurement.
{"formula": "Co2MnGe", "space_group": "Fm-3m", "property": "cell", "units": {"volume": "Å³ per atom", "a": "Å"}, "notes": ["A calculated cell leaves out zero-point and thermal expansion, unless its method names them.", "The starting structure is a calculated one from the Materials Project, with 4 atoms in the primitive cell.", "Each ground state has the lowest of a few collinear magnetic orders, which needn't be the real crystal's.", "A method without structure_from relaxed the crystal itself. Its time sums all of its runs on this crystal, with any search of magnetic orders. A method with structure_from starts from that ground state, whose runs its time leaves out, and so does one with relaxed_again_from, which then relaxes the crystal by its own method. Runs on elements and free atoms, which many crystals share, are mostly left out too. Machines differ, so like runs' times can differ severalfold. K-points are counted before symmetry."], "calculated": {"learned potentials": [{"method": "MACE-MPA-0 (a learned potential that was trained on PBE), at its own relaxed structure and not DFT's", "program": "UPET 0.3.1; MACE 0.3.16; ASE 3.30", "calculation": "a look by learned potentials", "values": {"volume": 11.8}, "vCPU_hours": 0.43, "longest_run": "The learned potentials MACE-MPA-0, PET-MAD, PET-OMat and PET-OMATPES, relaxation in each (20 atoms): 39 s on 4 vCPUs (AMD EPYC)", "time_is_shared_with": ["PET-OMATPES", "PET-OMat"]}, {"method": "PET-OMat (a learned potential that was trained on PBE), at its own relaxed structure and not DFT's", "program": "UPET 0.3.1; MACE 0.3.16; ASE 3.30", "calculation": "a look by learned potentials", "values": {"volume": 11.79}, "vCPU_hours": 0.43, "longest_run": "The learned potentials MACE-MPA-0, PET-MAD, PET-OMat and PET-OMATPES, relaxation in each (20 atoms): 39 s on 4 vCPUs (AMD EPYC)", "time_is_shared_with": ["PET-OMATPES", "MACE-MPA-0"]}, {"method": "PET-OMATPES (a learned potential that was trained on r²SCAN), at its own relaxed structure and not DFT's", "program": "UPET 0.3.1; MACE 0.3.16; ASE 3.30", "calculation": "a look by learned potentials", "values": {"volume": 11.48}, "vCPU_hours": 0.43, "longest_run": "The learned potentials MACE-MPA-0, PET-MAD, PET-OMat and PET-OMATPES, relaxation in each (20 atoms): 39 s on 4 vCPUs (AMD EPYC)", "time_is_shared_with": ["PET-OMat", "MACE-MPA-0"]}], "the local density approximation": [{"method": "LDA", "program": "our DFT code", "values": {"volume": 10.95, "a": 5.595}, "magnetic_order": "ferromagnetic", "vCPU_hours": 0.45, "longest_run": "Our DFT code, LDA relaxation (8 atoms, 490 k-points, spin-polarised, 9 steps): 89 s on 4 vCPUs (Intel Xeon)"}], "GGAs": [{"method": "AM05", "program": "VASP 6.6.1", "values": {"volume": 11.25, "a": 5.645}, "magnetic_order": "ferromagnetic"}, {"method": "BLYP", "program": "our DFT code", "values": {"volume": 12.34, "a": 5.823}, "magnetic_order": "ferromagnetic", "vCPU_hours": 0.57, "longest_run": "Our DFT code, BLYP relaxation (8 atoms, 392 k-points, spin-polarised, 12 steps): 2.4 min on 4 vCPUs (Intel Xeon)"}, {"method": "PBE", "program": "VASP 6.6.1", "values": {"volume": 11.79, "a": 5.735}, "magnetic_order": "ferromagnetic"}, {"method": "PBE", "program": "our DFT code", "values": {"volume": 11.77, "a": 5.732}, "magnetic_order": "ferromagnetic", "vCPU_hours": 0.87, "longest_run": "Our DFT code, PBE relaxation (8 atoms, 392 k-points, spin-polarised, 11 steps): 2.0 min on 4 vCPUs (Intel Xeon)"}, {"method": "PBEsol", "program": "our DFT code", "values": {"volume": 11.29, "a": 5.653}, "magnetic_order": "ferromagnetic", "vCPU_hours": 0.6, "longest_run": "Our DFT code, PBEsol relaxation (8 atoms, 400 k-points, spin-polarised, 10 steps): 97 s on 4 vCPUs (Intel Xeon)"}, {"method": "PBEsol", "program": "VASP 6.6.1", "values": {"volume": 11.3, "a": 5.655}, "magnetic_order": "ferromagnetic"}, {"method": "revPBE", "program": "our DFT code", "values": {"volume": 11.99, "a": 5.767}, "magnetic_order": "ferromagnetic", "vCPU_hours": 0.86, "longest_run": "Our DFT code, revPBE relaxation (8 atoms, 392 k-points, spin-polarised, 18 steps): 5.3 min on 4 vCPUs (Intel Xeon)"}, {"method": "RPBE", "program": "our DFT code", "values": {"volume": 12.07, "a": 5.78}, "magnetic_order": "ferromagnetic", "vCPU_hours": 0.58, "longest_run": "Our DFT code, RPBE relaxation (8 atoms, 392 k-points, spin-polarised, 9 steps): 1.8 min on 4 vCPUs (Intel Xeon)"}], "GGAs with dispersion forces": [{"method": "BEEF-vdW", "program": "VASP 6.6.1", "values": {"volume": 11.91, "a": 5.754}, "magnetic_order": "ferromagnetic"}, {"method": "optB86b-vdW", "program": "VASP 6.6.1", "values": {"volume": 11.51, "a": 5.689}, "magnetic_order": "ferromagnetic"}, {"method": "optB88-vdW", "program": "VASP 6.6.1", "values": {"volume": 11.72, "a": 5.724}, "magnetic_order": "ferromagnetic"}, {"method": "PBE+D3", "program": "our DFT code", "values": {"volume": 11.43, "a": 5.676}, "magnetic_order": "ferromagnetic", "vCPU_hours": 0.6, "longest_run": "Our DFT code, PBE+D3 relaxation (8 atoms, 392 k-points, spin-polarised, 4 steps): 54 s on 4 vCPUs (Intel Xeon)"}, {"method": "rev-vdW-DF2", "program": "VASP 6.6.1", "values": {"volume": 11.55, "a": 5.696}, "magnetic_order": "ferromagnetic"}, {"method": "revPBE+D3", "program": "our DFT code", "values": {"volume": 11.32, "a": 5.658}, "magnetic_order": "ferromagnetic", "vCPU_hours": 0.65, "longest_run": "Our DFT code, revPBE+D3 relaxation (8 atoms, 392 k-points, spin-polarised, 10 steps): 99 s on 4 vCPUs (Intel Xeon)"}, {"method": "rVV10", "program": "VASP 6.6.1", "values": {"volume": 11.95, "a": 5.76}, "magnetic_order": "ferromagnetic"}, {"method": "vdW-DF-cx", "program": "VASP 6.6.1", "values": {"volume": 11.36, "a": 5.665}, "magnetic_order": "ferromagnetic"}, {"method": "vdW-DF2", "program": "VASP 6.6.1", "values": {"volume": 12.65, "a": 5.872}, "magnetic_order": "ferromagnetic"}, {"method": "vdW-DF3-opt2", "program": "VASP 6.6.1", "values": {"volume": 11.51, "a": 5.689}, "magnetic_order": "ferromagnetic"}], "meta-GGAs": [{"method": "LAK", "program": "VASP 6.6.1", "values": {"volume": 12.1, "a": 5.785}, "magnetic_order": "ferromagnetic"}, {"method": "MS2", "program": "VASP 6.6.1", "notes": ["In our tests on magnetic metals, MS2's runs in VASP on one structure settled in states up to 0.17 eV per atom apart."], "values": {"volume": 11.39, "a": 5.67}, "magnetic_order": "ferromagnetic"}, {"method": "OFR2", "program": "VASP 6.6.1", "values": {"volume": 11.33, "a": 5.659}, "magnetic_order": "ferromagnetic"}, {"method": "revTPSS", "program": "VASP 6.6.1", "values": {"volume": 11.3, "a": 5.655}, "magnetic_order": "ferromagnetic"}, {"method": "r²SCAN", "program": "our DFT code", "values": {"volume": 11.49, "a": 5.685}, "magnetic_order": "ferromagnetic", "vCPU_hours": 0.81, "H100_GPU_hours": 0.00082, "longest_run": "Our DFT code, r²SCAN single point (8 atoms, 432 k-points, spin-polarised, light settings): 5.5 min on 4 vCPUs (Intel Xeon)"}, {"method": "r²SCAN", "program": "VASP 6.6.1", "values": {"volume": 11.48, "a": 5.685}, "magnetic_order": "ferromagnetic"}, {"method": "r²SCAN+D3", "program": "our DFT code", "values": {"volume": 11.33, "a": 5.66}, "magnetic_order": "ferromagnetic", "vCPU_hours": 0.53, "longest_run": "Our DFT code, r²SCAN+D3 single point (8 atoms, 512 k-points, spin-polarised, light settings): 88 s on 4 vCPUs (AMD EPYC)"}, {"method": "r²SCAN+D4", "program": "our DFT code", "values": {"volume": 11.39, "a": 5.669}, "magnetic_order": "ferromagnetic", "vCPU_hours": 0.56, "longest_run": "Our DFT code, r²SCAN+D4 single point (8 atoms, 432 k-points, spin-polarised, light settings): 94 s on 4 vCPUs (AMD EPYC)"}, {"method": "r²SCAN+rVV10", "program": "our DFT code", "values": {"volume": 11.38, "a": 5.668}, "magnetic_order": "ferromagnetic", "vCPU_hours": 0.44, "longest_run": "Our DFT code, r²SCAN+rVV10 single point (8 atoms, 432 k-points, spin-polarised, light settings): 56 s on 4 vCPUs (AMD EPYC)"}], "hybrid functionals": [{"method": "B3LYP", "program": "our DFT code", "values": {"volume": 12.05, "a": 5.777}, "magnetic_order": "ferromagnetic, undecided", "vCPU_hours": 14, "longest_run": "Our DFT code, B3LYP relaxation (8 atoms, 256 k-points, spin-polarised, 7 steps): 25 min on 16 vCPUs (Intel Xeon)"}, {"method": "HSE06", "program": "our DFT code", "values": {"volume": 12.66, "a": 5.874}, "magnetic_order": "antiferromagnetic", "vCPU_hours": 7.3, "longest_run": "Our DFT code, HSE06 relaxation (8 atoms, 256 k-points, spin-polarised, 8 steps): 10 min on 16 vCPUs (AMD EPYC)"}, {"method": "HSE06+D3", "program": "our DFT code", "values": {"volume": 11.24, "a": 5.645}, "magnetic_order": "ferromagnetic, undecided", "vCPU_hours": 6.7, "longest_run": "Our DFT code, HSE06+D3 relaxation (8 atoms, 256 k-points, spin-polarised, 5 steps): 8.3 min on 16 vCPUs (AMD EPYC)"}, {"method": "HSEsol", "program": "our DFT code", "values": {"volume": 11.31, "a": 5.656}, "magnetic_order": "ferromagnetic, undecided", "vCPU_hours": 5.8, "longest_run": "Our DFT code, HSEsol relaxation (8 atoms, 256 k-points, spin-polarised, 4 steps): 6.3 min on 16 vCPUs (AMD EPYC)"}, {"method": "PBE0", "program": "our DFT code", "values": {"volume": 12.6, "a": 5.863}, "magnetic_order": "antiferromagnetic", "vCPU_hours": 7.9, "longest_run": "Our DFT code, PBE0 relaxation (8 atoms, 256 k-points, spin-polarised, 6 steps): 12 min on 16 vCPUs (AMD EPYC)"}, {"method": "r²SCAN0", "program": "our DFT code", "values": {"volume": 12.92, "a": 5.913}, "magnetic_order": "antiferromagnetic", "vCPU_hours": 13, "longest_run": "Our DFT code, r²SCAN0 relaxation (8 atoms, 256 k-points, spin-polarised, 7 steps): 17 min on 16 vCPUs (AMD EPYC)"}, {"method": "r²SCANh", "program": "our DFT code", "values": {"volume": 11.48, "a": 5.684}, "magnetic_order": "ferromagnetic", "vCPU_hours": 5.7, "longest_run": "Our DFT code, r²SCANh relaxation (8 atoms, 256 k-points, spin-polarised, 5 steps): 9.3 min on 16 vCPUs (Intel Xeon)"}]}, "without_a_value": [{"methods": ["SCAN in VASP"], "why": "Our set-up doesn't run it."}, {"methods": ["r²SCAN in ABINIT"], "why": "It gave no result. The electrons settled in another state when the bands were calculated."}, {"methods": ["PBE+U in our DFT code"], "why": "Our set-up doesn't run it: PBE+U's Hubbard U and elements' energies were fitted to oxides, and don't hold in an alloy."}, {"methods": ["r²SCAN-L in VASP"], "why": "Our set-up doesn't run it."}]}